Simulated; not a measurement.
{"material": "amorphous Al₅₈Sc₄₂ oxide", "family": "amorphous high-κ oxides", "design": {"base": "Al", "second": "Sc", "second_percent": 42, "third": null, "third_percent": 0, "fourth": null, "fourth_percent": 0, "nitrogen": 0}, "nominal_atomic_percent": {"Al": 23.2, "O": 60.0, "Sc": 16.8}, "method": "One cell of this glass, which learned potentials quenched from the melt and DFT then relaxed. One cell's values scatter about the glass's. Springs kept the hot anions from pairing. So fast a quench leaves more disorder than a real glass has, and the composition may really crystallise or unmix. VASP then calculated the cells in r²SCAN+rVV10 at one k-point, without spin. A cell counts as relaxed if no force is over 0.15 eV/Å. A learned potential proposes how the ions follow a strain or a field, and directions in which it slides are pinned. That can leave one cell's modulus a fifth too high. The moduli are Voigt's averages, an upper bound. Neighbours are counted within 1.32 times the cation's usual distance to its three nearest anions, and their means are over the cations. The mean bond length averages each kind of bond's median. The formation energy is from the elements' crystals and molecules, whose runs had their own cutoff and k-meshes, with no correction. The electrons' responses are plain r²SCAN's. The spectrum is of independent electrons on a finer mesh, with the empty bands raised by HSE06's shift. Tauc's line is fitted where α is 30,000 to 200,000 per cm, and no gap is given where it ends well below the cells' lowest transitions. The index is at 633 nm, from ε∞ in a finite field, with that spectrum's dispersion.", "check_against_measurements": {"summary": "Against measurements on dense films and bulk glasses of oxides and oxynitrides, this method's mean error, and its root-mean-square error in a change, were: density 1% low and 5% (45 cases); Young's modulus 18% low and 21% (29 cases); index 1% high and 3% (34 cases); dielectric constant κ 3% low and 37% (76 cases); Tauc gap 13% low and 23% (31 cases, and 1 with no value). Over amorphous materials of all sorts, they were 1% high and 2% for 50 bond lengths, and 1% high and 13% for 53 coordination numbers. No formation energy or thermal conductivity was compared.", "properties": {"density": {"bar": "met", "least_change_taken_as_resolved": "12%"}, "Young's modulus": {"bar": "missed, with an error in a change of 21% (23% among films), against a bar of 11% and 64% for predicting no change", "least_change_taken_as_resolved": "26%"}, "refractive index": {"bar": "missed, with an error in a change of 4.1% among films, against a bar of 3.5% and 19% for predicting no change", "least_change_taken_as_resolved": "7%"}, "dielectric constant κ": {"bar": "missed, with an error in a change of 37% (45% among films), against a bar of 15% and 90% for predicting no change", "least_change_taken_as_resolved": "57%"}, "Tauc gap": {"bar": "missed, with an error in a change of 23%, against a bar of 9% and 39% for predicting no change", "least_change_taken_as_resolved": "26%"}, "mean bond length": {"bar": "missed, with an error in a change of 2.7% among films, against a bar of 2% and 22% for predicting no change", "least_change_taken_as_resolved": "4%"}, "mean coordination number": {"bar": "missed, with an error in a change of 13% (15% among films), against a bar of 10% and 69% for predicting no change", "least_change_taken_as_resolved": "17%"}}}, "atoms_in_the_cell": {"Al": 23, "O": 60, "Sc": 17}, "density_g_per_cm3": 3.411, "youngs_modulus_gpa": 120.8, "mean_coordination": 5.25, "mean_bond_length_angstrom": 1.964, "formation_energy_ev_per_atom": -3.456, "static_dielectric_constant": 14.509, "refractive_index": 1.858, "tauc_gap_ev": 5.648, "bulk_modulus_gpa": 101.938, "shear_modulus_gpa": 46.373, "electronic_dielectric_constant": 3.37, "hse06_gap_between_levels_at_gamma_ev": 5.449, "failures": [], "structure_from_the_learned_potential": {"cubic_cell_side_angstrom": 10.444, "positions_angstrom": {"Al": [[7.91, 1.24, 7.043], [6.039, 3.503, 7.334], [5.825, 7.115, 3.447], [1.124, 5.939, 5.92], [9.715, 0.755, 2.939], [1.55, 10.11, 2.435], [0.172, 6.27, 2.946], [4.948, 5.354, 0.976], [3.606, 5.301, 8.485], [4.482, 0.014, 6.404], [9.753, 9.831, 0.416], [0.182, 8.674, 6.621], [6.756, 3.171, 0.034], [1.925, 7.792, 1.16], [1.962, 4.747, 0.828], [1.231, 7.091, 9.074], [8.024, 3.281, 2.81], [6.361, 4.899, 4.946], [6.261, 0.271, 8.912], [3.262, 6.088, 3.486], [0.142, 1.046, 8.022], [6.416, 1.78, 4.611], [8.902, 7.389, 8.989]], "O": [[9.964, 5.9, 9.039], [2.514, 8.188, 9.825], [6.748, 2.044, 2.91], [7.762, 7.237, 7.621], [10.291, 6.082, 4.62], [0.644, 1.161, 1.809], [6.087, 6.36, 1.844], [6.347, 8.765, 2.707], [10.279, 4.736, 6.579], [5.28, 8.803, 6.575], [10.316, 0.532, 9.661], [3.393, 1.578, 6.354], [8.688, 10.435, 1.767], [5.902, 9.476, 10.23], [2.329, 3.053, 1.334], [2.704, 0.701, 3.358], [7.586, 10.116, 7.75], [3.012, 9.105, 1.8], [6.36, 1.803, 7.572], [1.924, 5.897, 7.855], [8.662, 8.647, 10.237], [5.645, 3.207, 5.401], [0.617, 4.673, 2.248], [4.997, 5.39, 3.976], [7.945, 4.309, 4.268], [9.351, 2.148, 7.413], [9.521, 2.46, 3.362], [7.723, 6.345, 10.078], [0.536, 10.387, 6.751], [4.531, 0.207, 8.277], [5.467, 0.372, 4.903], [6.64, 4.022, 8.963], [3.372, 5.53, 1.749], [2.602, 5.426, 5.082], [0.6, 9.031, 1.297], [9.152, 8.249, 5.788], [4.245, 3.765, 7.612], [8.013, 1.514, 5.33], [3.047, 1.091, 10.223], [4.558, 6.328, 7.317], [0.011, 8.181, 8.332], [8.032, 3.779, 1.137], [0.369, 10.215, 3.888], [6.959, 6.824, 4.822], [1.422, 2.22, 8.29], [6.786, 1.429, 10.223], [1.187, 6.34, 0.326], [0.094, 3.636, 10.261], [5.279, 3.608, 0.932], [4.794, 0.475, 1.845], [6.966, 4.906, 6.653], [4.167, 7.656, 3.963], [1.738, 7.066, 2.864], [2.565, 4.261, 9.58], [4.737, 5.894, 9.778], [9.182, 6.636, 1.981], [3.191, 9.609, 5.478], [3.336, 3.176, 3.593], [1.523, 7.672, 6.106], [1.068, 2.607, 5.106]], "Sc": [[9.589, 3.081, 5.465], [6.644, 0.11, 1.435], [3.668, 7.629, 6.061], [9.408, 5.191, 0.474], [1.288, 2.896, 3.052], [3.434, 2.008, 8.396], [7.582, 7.598, 1.228], [4.084, 2.317, 1.949], [7.212, 8.664, 6.319], [0.662, 4.256, 8.455], [4.28, 9.725, 3.465], [1.805, 0.613, 5.239], [3.524, 3.502, 5.446], [1.212, 1.96, 0.025], [8.655, 6.206, 5.78], [3.853, 9.704, 10.362], [6.348, 6.017, 8.497]]}}, "structure_relaxed_by_dft": {"cubic_cell_side_angstrom": 10.45, "positions_angstrom": {"Al": [[7.912, 1.245, 7.046], [6.036, 3.508, 7.332], [5.818, 7.121, 3.449], [1.125, 5.939, 5.921], [9.723, 0.756, 2.941], [1.545, 10.108, 2.448], [0.169, 6.275, 2.95], [4.939, 5.356, 0.975], [3.61, 5.307, 8.485], [4.488, 0.01, 6.416], [9.753, 9.832, 0.412], [0.182, 8.679, 6.62], [6.758, 3.17, 0.033], [1.914, 7.803, 1.158], [1.946, 4.745, 0.819], [1.239, 7.1, 9.077], [8.032, 3.281, 2.812], [6.36, 4.907, 4.942], [6.269, 0.268, 8.921], [3.254, 6.092, 3.482], [0.146, 1.043, 8.03], [6.411, 1.787, 4.614], [8.906, 7.387, 8.993]], "O": [[9.966, 5.9, 9.053], [2.509, 8.212, 9.831], [6.754, 2.041, 2.909], [7.764, 7.238, 7.624], [10.294, 6.076, 4.624], [0.653, 1.158, 1.817], [6.075, 6.371, 1.837], [6.343, 8.774, 2.708], [10.295, 4.734, 6.589], [5.286, 8.81, 6.571], [10.32, 0.531, 9.669], [3.399, 1.569, 6.364], [8.696, 0.001, 1.761], [5.919, 9.479, 10.242], [2.325, 3.053, 1.34], [2.705, 0.696, 3.365], [7.593, 10.125, 7.755], [3.006, 9.11, 1.807], [6.358, 1.808, 7.572], [1.93, 5.897, 7.85], [8.672, 8.641, 10.241], [5.642, 3.217, 5.398], [0.621, 4.681, 2.258], [4.998, 5.412, 3.976], [7.942, 4.319, 4.259], [9.365, 2.142, 7.411], [9.533, 2.465, 3.368], [7.721, 6.348, 10.083], [0.545, 10.391, 6.76], [4.541, 0.201, 8.286], [5.458, 0.381, 4.905], [6.644, 4.019, 8.966], [3.366, 5.515, 1.754], [2.592, 5.413, 5.069], [0.594, 9.042, 1.3], [9.154, 8.253, 5.789], [4.241, 3.774, 7.608], [8.01, 1.53, 5.334], [3.08, 1.122, 10.237], [4.563, 6.333, 7.317], [0.007, 8.171, 8.323], [8.041, 3.766, 1.132], [0.364, 10.228, 3.899], [6.954, 6.841, 4.83], [1.427, 2.22, 8.305], [6.777, 1.429, 10.231], [1.197, 6.349, 0.32], [0.147, 3.665, 10.299], [5.285, 3.612, 0.933], [4.79, 0.457, 1.831], [6.97, 4.905, 6.65], [4.158, 7.668, 3.959], [1.736, 7.074, 2.862], [2.577, 4.268, 9.588], [4.741, 5.899, 9.781], [9.186, 6.632, 1.978], [3.192, 9.609, 5.496], [3.355, 3.164, 3.593], [1.517, 7.675, 6.102], [1.092, 2.616, 5.12]], "Sc": [[9.612, 3.085, 5.473], [6.65, 0.116, 1.448], [3.672, 7.632, 6.065], [9.41, 5.192, 0.475], [1.299, 2.902, 3.057], [3.446, 2.014, 8.401], [7.577, 7.6, 1.223], [4.081, 2.305, 1.937], [7.217, 8.669, 6.322], [0.67, 4.266, 8.468], [4.279, 9.726, 3.472], [1.814, 0.608, 5.243], [3.513, 3.485, 5.445], [1.224, 1.954, 0.029], [8.653, 6.22, 5.778], [3.872, 9.721, 10.392], [6.352, 6.017, 8.504]]}}, "run_times": ["melt and quench on the learned potential PET-MAD-S 1.6 (with VASP's single points, to correct its pressure), 6 runs (100 atoms): 6,770 to 10,645 s each on 4 vCPUs (AMD EPYC, Intel Xeon).", "r²SCAN+rVV10 relaxation in VASP, 6 runs (100 atoms): 331 to 3,418 s each on 16 vCPUs (AMD EPYC, Intel Xeon).", "r²SCAN response to a field in VASP, 4 runs (100 atoms): 546 to 1,874 s each on 16 vCPUs (AMD EPYC, Intel Xeon).", "r²SCAN+rVV10 force constants in VASP, 4 runs (100 atoms): 447 to 1,649 s each on 16 vCPUs (AMD EPYC, Intel Xeon).", "r²SCAN+rVV10 elastic constants in VASP, 6 runs (100 atoms): 701 to 1,746 s each on 16 vCPUs (AMD EPYC).", "HSE06 levels in VASP, 4 runs (100 atoms): 150 to 205 s each on 16 vCPUs (AMD EPYC, Intel Xeon).", "r²SCAN optical spectrum in VASP, 4 runs (100 atoms): 664 to 1,206 s each on 16 vCPUs (AMD EPYC)."]}